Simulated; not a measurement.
{"formula": "WFe4Al5", "space_group": "P4/mmm", "property": "optical response and colour of a metal", "method": {"name": "r²SCAN", "program": "dft", "known_error": "In our tests on 21 metals, its reflectance near 633 nm missed the measured one by 4 percentage points in the median, but by 19 to 28 in copper, TiN and AuAl₂, and in an earlier test by 38 in VN."}, "notes": ["The spectrum is that of independent particles, without local fields or spin–orbit coupling. The free electrons' damping isn't calculated, but taken as 0.1 eV. The transitions between bands are smeared by 0.1 eV, and their lifetimes, which would smooth peaks and dips, are left out.", "A reflectance is a flat surface's at normal incidence, and the colour is that of its mirror reflection in daylight. They and ε are means over polarisations. The film is free-standing and has that mean ε, and the sunlight is AM1.5G. The sphere is far smaller than the wavelength, and a value for a range is a mean over photon energy.", "These are the figures of the magnetic order that is given, and can change much with that order. The plasma energy and colour can be far off if the moments are false.", "The lowest plasmon is taken as the first energy at which ε₁ rises through zero with an ε₂ under 2, or under 5 if that zero is sharp. The strongest peak of energy loss can lie far higher. Over 8 eV ε₁ often grazes zero, so the plasmon can be many eV wide, and another zero could have counted. Its energy hasn't been tested against measurement.", "The remaining notes are on the crystal's structure and ground state.", "r²SCAN puts the magnetic metals Cr, Fe and Co too low in energy beside many of their compounds, so one that has been made can seem unstable, most of all where that element is among its competing phases.", "r²SCAN can give a metal moments that are too large, or that the real one lacks, and can choose the wrong order."], "caution": "The crystal's structure or ground state is in some doubt; see the notes after the results.", "values": {"unscreened_plasma_energy_of_free_electrons_eV": 3.24, "least_unscreened_plasma_energy_over_polarisations_eV": 2.72, "polarisation_of_plasmon_and_onset": "across c", "lowest_plasmon_eV": 18.69, "interband_onset_eV": null, "reflectance_percent": {"450 nm": 50, "550 nm": 54, "633 nm": 56, "650 nm": 56}, "permittivity_at_633_nm": {"ε1": -0.3, "ε2": 22}, "interband_ε2": {"0.5 eV": 58, "0.75 eV": 64, "1 eV": 42, "1.25 eV": 38, "1.5 eV": 29, "2 eV": 21, "3 eV": 17, "5 eV": 12}, "plasmonic_quality_−ε1/ε2_at_633_nm": 0.01, "colour_CIELAB": {"L*": 78, "a*": 1, "b*": 3, "C*": 4}, "sunlight_absorbed_by_an_opaque_piece_percent": 41, "daylight_through_a_10_nm_film_percent": 22, "width_of_hyperbolic_range_eV": 0.0, "absorption_of_a_small_sphere_in_water_um2_per_um3": {"400 to 700 nm": 14, "700 to 1350 nm": 4.5}, "mean_interband_ε2_from_800_to_2500_nm": 46}, "structure": {"cell": {"a": 2.651, "c": 18.884}, "sites": [["W", "1a", 0, 0, 0], ["Fe", "2g", 0, 0, 0.2083], ["Fe", "2g", 0, 0, 0.4026], ["Al", "1d", 0.5, 0.5, 0.5], ["Al", "2h", 0.5, 0.5, 0.1121], ["Al", "2h", 0.5, 0.5, 0.3051]], "relaxed_in": "r²SCAN", "starting_structure": "a calculated one from the Alexandria database"}, "ground_state": {"method": "r²SCAN", "program": "dft", "energy_above_hull_meV_per_atom": 49, "magnetic_order": "antiferromagnetic"}, "notes_on_the_results": {"notes": ["The free electrons' plasma energy is 3.24 eV (3.5 across c and 2.7 along c). The plasmon is given for light polarised across c, where the crystal conducts best. That polarisation's ε₁ first rises through zero at 0.96 eV, but with an ε₂ of 37 that is too damped to count as a plasmon. The lowest zero that is sharp, or has little loss, is the plasmon at 18.69 eV.", "For light polarised across c, the ε₂ of the transitions between bands is already over 1 at 0.3 eV, the lowest energy that is looked at, so no onset is given. A clear window, in which it stays under 1 just above the plasmon, is looked for only where the plasmon lies under 5 eV.", "At 633 nm, by axis, ε is 0.58 + 23i across c and −2.1 + 19i along c.", "The absorption of a small sphere of it in water has no strong, clear peak between 0.5 and 5 eV, but rises to 41 μm² per μm³ by 5 eV. The sphere's plasmon needs ε₁ near −3.5 and a small ε₂.", "From 4.78 eV to 5.50 eV, ε₁ is negative for one polarisation and positive for another, and that is the widest of several such stretches. But to count as hyperbolic it has to be larger in size than ε₂ in both, and no such range is 0.05 eV wide. Within that stretch it comes nearest at 4.93 eV, where ε is 2.1 + 12i across c and −2.2 + 12i along c.", "The remaining notes are on the crystal's structure and ground state.", "The crystal's relaxation moved far from the starting structure.", "Against the structure on which the magnetic orders were first compared, the lowest one's relaxation strains the crystal by up to 7.4% and shifts atoms by up to 0.09 Å."]}, "run_times": {"this_property": ["r²SCAN single point with independent-particle optics (10 atoms, 676 k-points, 338-point k-mesh for the optics, 115 bands, k·p interpolation between the k-points, spin-polarised): 3.6 min on 4 vCPUs (AMD EPYC)."]}}